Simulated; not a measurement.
{"material": "Au on AlN(0001)", "family": "contacts to nitride semiconductors", "design": {"semiconductor": "AlN", "face": "(0001)", "contact": "Au"}, "name": "Au on AlN(0001)", "semiconductor": "AlN", "semiconductor_face": "(0001)", "contact": "Au", "contact_structure": "fcc", "contact_space_group": "Fm-3m", "spin": "none, so any magnetic order is left out", "terminating_element": null, "segregated_element": null, "method": "Periodic cells of alternating semiconductor and contact, each with two interfaces and its own orientation of the contact, which takes the strain. The learned potential PET-MAD chose each cell's endings and arrangement. Our DFT code then relaxed all but the semiconductor's middle in r²SCAN (PAW, 480 eV). A barrier joins r²SCAN's Fermi level to the bulk's HSE06 band edges through the electrostatic potential in that middle, with spin–orbit coupling in the valence edge. It is the named face's, and the interface energy is the mean of that face's and the opposite one's. The interface energy is against the bulk semiconductor and the strained contact, whose strain energy is the learned potential's, at the chemical potentials given, and against the pure element for any added atoms. A relaxation has settled once its forces are under 0.12 eV/Å and the next step promises under 0.03 eV, or once they are under 0.35 eV/Å and two steps have gained under 0.03 eV.", "check_against_measurements": {"summary": "This method failed its comparison with measurements on such contacts. Against published electron barriers of 13 contacts on GaN and AlN, it was 1.16 eV off (root mean square), though studies of n-type and p-type layers differ by more than that among themselves. Within one study, the difference between two contacts was 1.00 eV off, which is worse than the 0.42 eV of predicting none. AlGaN₂, BN, most compounds and interface energies are unchecked. That comparison came before the search was made to favour stoichiometric faces, and a rerun of most of its cases was still worse than predicting none. The calculated gaps of GaN and AlN are 3.15 and 5.61 eV, against a measured 3.43 (Liu et al., MRS Proceedings) and 6.02 (Physical Review B 82, 075208, 2010). So these values are this method's, and aren't known to be a real contact's.", "properties": {}}, "notes": ["on this polar face the barrier is rough, as the potential's slope in the semiconductor's middle is followed in a straight line to the face", "every interface is clean and at 0 K; the search lets the outer 3 to 4 Å of each crystal mix, which for a reactive metal can take up most or all of the contact, as that may be only 11 Å thick", "the search is short and can miss the lowest arrangement, and the barriers have no image lowering or band bending", "the k-mesh is shifted to leave out the zone's centre, so states at a band's very edge aren't sampled; a negative barrier means that the Fermi level lies in the band, and its size is rough", "VASP supplied the band edges' small steps from the k-mesh to the true extrema, and the spin–orbit shift", "the search could add or remove outer atoms, so the element that meets the contact needn't be the one that usually ends this face"], "electron_barrier_eV": 2.84, "hole_barrier_eV": 2.77, "hse06_band_gap_eV": 5.61, "interface_energy_J_per_m2": 1.56, "values_are": "means over the cells", "cells_without_a_result": 0, "barrier_standard_error_eV": 0.15, "barrier_standard_error_is": "from these cells' scatter", "chemical_potentials_against_the_elements_eV": {"Al": -1.63, "N": -1.63, "Au": 0.0}, "cells": [{"contact_face": "(311)", "contact_strains_percent": [-0.5, -4.7], "area_angstrom2": 66.8, "formula": "Al69Au46N64", "electron_barrier_eV": 2.82, "hole_barrier_eV": 2.79, "interface_energy_J_per_m2": 1.74, "rough_electron_barrier_at_the_opposite_face_eV": 2.82, "k_mesh": [4, 4, 1], "largest_force_eV_per_angstrom": 0.106, "relaxation_settled": true, "thickest_mixed_layer_angstrom": 0.0, "contact_atoms": 46, "contact_atoms_over_3.6_angstrom_from_the_semiconductors": 27, "structure_from_the_learned_potential": {"lattice_angstrom": [[-6.212, 0.0, 0.0], [3.106, -10.759, 0.0], [1.011, 2.108, 34.139]], "species": ["Au", "Au", "Au", "Au", "Au", "Au", "Au", "Au", "Au", "Au", "Au", "Au", "Al", "Al", "Al", "Al", "Al", "N", "N", "N", "N", "N", "N", "N", "N", "Al", "Al", "Al", "Al", "Al", "Al", "Al", "Al", "N", "N", "N", "N", "N", "N", "N", "N", "Al", "Al", "Al", "Al", "Al", "Al", "Al", "Al", "N", "N", "N", "N", "N", "N", "N", "N", "Al", "Al", "Al", "Al", "Al", "Al", "Al", "Al", "N", "N", "N", "N", "N", "N", "N", "N", "Al", "Al", "Al", "Al", "Al", "Al", "Al", "Al", "N", "N", "N", "N", "N", "N", "N", "N", "Al", "Al", "Al", "Al", "Al", "Al", "Al", "Al", "N", "N", "N", "N", "N", "N", "N", "N", "Al", "Al", "Al", "Al", "Al", "Al", "Al", "Al", "N", "N", "N", "N", "N", "N", "N", "N", "Al", "Al", "Al", "Al", "Al", "Al", "Al", "Al", "N", "N", "N", "N", "N", "N", "N", "N", "Al", "Al", "Al", "Al", "Al", "Al", "Al", "Al", "Au", "Au", "Au", "Au", "Au", "Au", "Au", "Au", "Au", "Au", "Au", "Au", "Au", "Au", "Au", "Au", "Au", "Au", "Au", "Au", "Au", "Au", "Au", "Au", "Au", "Au", "Au", "Au", "Au", "Au", "Au", "Au", "Au", "Au"], "cartesian_positions_angstrom": [[-1.951, -10.666, -12.651], [0.694, -6.318, -12.611], [-1.048, -4.171, -12.648], [2.392, -8.558, -12.565], [-3.119, -2.277, -12.496], [-2.971, -5.658, -11.473], [-1.263, -8.032, -11.407], [0.425, -10.471, -11.25], [0.025, -2.003, -11.248], [-3.173, -3.281, -9.977], [1.11, -6.233, -9.911], [-3.465, -8.924, -9.906], [-4.437, -1.018, -9.782], [0.322, -3.839, -9.649], [-1.436, -6.226, -9.647], [-1.579, -1.15, -9.627], [0.25, -8.707, -9.564], [-4.634, -0.883, -7.878], [0.026, -3.596, -7.797], [-1.58, -6.274, -7.786], [-1.532, -0.925, -7.784], [-0.002, -8.954, -7.747], [-3.093, -3.586, -7.711], [-3.12, -8.973, -7.702], [1.521, -6.287, -7.668], [-3.138, -5.379, -7.191], [-3.084, -10.756, -7.205], [-1.581, -8.072, -7.169], [-4.633, -2.684, -7.177], [-1.539, -2.725, -7.161], [0.012, -10.757, -7.184], [-0.01, -5.392, -7.136], [1.57, -8.062, -7.122], [-1.554, -8.068, -5.28], [-3.11, -5.381, -5.282], [-4.662, -2.68, -5.29], [1.548, -8.077, -5.247], [-0.017, -5.372, -5.261], [-1.542, -2.689, -5.279], [-3.104, -0.006, -5.302], [0.01, -0.013, -5.304], [-3.105, -8.974, -4.675], [1.549, -6.275, -4.673], [0.002, -3.583, -4.664], [-0.005, -8.967, -4.67], [-1.565, -6.276, -4.666], [-3.105, -3.589, -4.682], [-4.657, -0.897, -4.671], [-1.546, -0.898, -4.678], [-3.106, -8.966, -2.781], [1.553, -6.276, -2.781], [0.0, -3.586, -2.781], [0.0, -8.966, -2.781], [-1.553, -6.276, -2.781], [-3.106, -3.586, -2.781], [-4.659, -0.897, -2.781], [-1.553, -0.897, -2.781], [-1.553, -8.069, -2.193], [-3.106, -5.38, -2.193], [-4.659, -2.69, -2.193], [1.553, -8.069, -2.193], [0.0, -5.38, -2.193], [-1.553, -2.69, -2.193], [-3.106, 0.0, -2.193], [0.0, 0.0, -2.193], [-1.553, -8.069, -0.294], [-3.106, -5.38, -0.294], [-4.659, -2.69, -0.294], [1.553, -8.069, -0.294], [0.0, -5.38, -0.294], [-1.553, -2.69, -0.294], [-3.106, 0.0, -0.294], [0.0, 0.0, -0.294], [-3.106, -8.966, 0.294], [1.553, -6.276, 0.294], [0.0, -3.586, 0.294], [0.0, -8.966, 0.294], [-1.553, -6.276, 0.294], [-3.106, -3.586, 0.294], [-4.659, -0.897, 0.294], [-1.553, -0.897, 0.294], [-3.106, -8.966, 2.193], [1.553, -6.276, 2.193], [0.0, -3.586, 2.193], [0.0, -8.966, 2.193], [-1.553, -6.276, 2.193], [-3.106, -3.586, 2.193], [-4.659, -0.897, 2.193], [-1.553, -0.897, 2.193], [-1.553, -8.069, 2.781], [-3.106, -5.38, 2.781], [-4.659, -2.69, 2.781], [1.553, -8.069, 2.781], [0.0, -5.38, 2.781], [-1.553, -2.69, 2.781], [-3.106, 0.0, 2.781], [0.0, 0.0, 2.781], [-1.553, -8.07, 4.688], [-3.106, -5.38, 4.688], [-4.659, -2.69, 4.689], [1.552, -8.069, 4.689], [-0.0, -5.379, 4.687], [-1.553, -2.689, 4.686], [-3.106, 0.0, 4.687], [-0.001, 0.0, 4.69], [-3.106, -8.964, 5.263], [1.552, -6.276, 5.263], [-0.002, -3.586, 5.263], [-0.001, -8.966, 5.264], [-1.552, -6.277, 5.262], [-3.104, -3.586, 5.261], [-4.658, -0.896, 5.262], [-1.555, -0.897, 5.263], [-3.101, -3.586, 7.173], [-1.55, -6.278, 7.176], [-4.656, -0.893, 7.176], [-3.106, -8.962, 7.179], [1.552, -6.275, 7.179], [-0.003, -3.586, 7.179], [-0.001, -8.966, 7.18], [-1.556, -0.896, 7.18], [-4.656, -2.69, 7.729], [-3.103, -5.379, 7.735], [3.105, -10.758, 7.732], [1.551, -8.068, 7.74], [-0.001, -5.378, 7.742], [-1.552, -8.067, 7.745], [-1.553, -2.688, 7.746], [0.0, -10.756, 7.749], [-4.651, -2.692, 9.644], [-3.098, -5.378, 9.655], [0.0, -0.003, 9.653], [1.548, -8.07, 9.669], [-1.551, -8.063, 9.678], [-0.005, -5.38, 9.678], [-1.557, -2.688, 9.687], [-0.001, -10.753, 9.691], [-4.667, -0.905, 10.234], [-3.106, -8.964, 10.247], [-3.116, -3.594, 10.249], [1.568, -6.265, 10.261], [-1.561, -6.273, 10.266], [0.021, -3.576, 10.266], [-0.002, -8.956, 10.274], [-1.541, -0.888, 10.272], [0.993, -4.793, 12.559], [-3.829, -7.224, 12.594], [-0.4, -2.379, 12.612], [-2.448, -9.647, 12.656], [-4.172, -1.303, 12.727], [-1.772, -0.01, 12.725], [-2.793, -3.686, 12.808], [-0.037, -8.418, 12.82], [-1.412, -6.052, 12.839], [-0.468, -4.015, 14.932], [-2.252, -1.794, 14.946], [-0.982, -10.366, 15.003], [1.405, -6.144, 15.024], [-2.88, -8.238, 15.068], [-2.238, -5.752, 16.238], [-4.087, -3.603, 16.136], [-0.34, -7.913, 16.26], [0.3, -1.457, 16.156], [1.556, -10.065, 16.202], [-1.577, -3.238, 17.505], [-3.431, -1.087, 17.522], [0.279, -5.384, 17.568], [-2.2, -9.693, 17.595], [2.14, -7.54, 17.616], [-0.924, -0.728, 18.872], [0.334, -9.35, 18.903], [-5.261, -2.879, 18.83], [-1.575, -7.196, 18.923], [-3.412, -5.041, 18.924], [-3.447, -9.036, 20.309], [0.948, -6.84, 20.214], [-4.571, -0.345, 20.133], [-0.86, -4.64, 20.162], [-2.738, -2.496, 20.129]]}, "structure_relaxed_in_r2scan": {"lattice_angstrom": [[-6.212, 0.0, 0.0], [3.106, -10.759, 0.0], [1.147, 2.085, 34.104]], "species": ["Au", "Au", "Au", "Au", "Au", "Au", "Au", "Au", "Au", "Au", "Au", "Au", "Al", "Al", "Al", "Al", "Al", "N", "N", "N", "N", "N", "N", "N", "N", "Al", "Al", "Al", "Al", "Al", "Al", "Al", "Al", "N", "N", "N", "N", "N", "N", "N", "N", "Al", "Al", "Al", "Al", "Al", "Al", "Al", "Al", "N", "N", "N", "N", "N", "N", "N", "N", "Al", "Al", "Al", "Al", "Al", "Al", "Al", "Al", "N", "N", "N", "N", "N", "N", "N", "N", "Al", "Al", "Al", "Al", "Al", "Al", "Al", "Al", "N", "N", "N", "N", "N", "N", "N", "N", "Al", "Al", "Al", "Al", "Al", "Al", "Al", "Al", "N", "N", "N", "N", "N", "N", "N", "N", "Al", "Al", "Al", "Al", "Al", "Al", "Al", "Al", "N", "N", "N", "N", "N", "N", "N", "N", "Al", "Al", "Al", "Al", "Al", "Al", "Al", "Al", "N", "N", "N", "N", "N", "N", "N", "N", "Al", "Al", "Al", "Al", "Al", "Al", "Al", "Al", "Au", "Au", "Au", "Au", "Au", "Au", "Au", "Au", "Au", "Au", "Au", "Au", "Au", "Au", "Au", "Au", "Au", "Au", "Au", "Au", "Au", "Au", "Au", "Au", "Au", "Au", "Au", "Au", "Au", "Au", "Au", "Au", "Au", "Au"], "cartesian_positions_angstrom": [[-2.104, -10.662, -12.81], [0.57, -6.304, -12.679], [-1.159, -4.106, -12.672], [2.279, -8.547, -12.554], [-3.325, -2.346, -12.447], [-3.033, -5.709, -11.52], [-1.323, -8.067, -11.405], [0.113, -10.601, -11.204], [-0.076, -1.97, -11.232], [-3.333, -3.456, -9.93], [1.038, -6.258, -9.914], [-3.479, -8.929, -9.879], [-4.484, -1.149, -9.711], [0.264, -3.832, -9.659], [-1.487, -6.195, -9.658], [-1.312, -0.629, -9.626], [0.23, -8.74, -9.586], [-4.625, -0.905, -7.828], [0.025, -3.593, -7.793], [-1.583, -6.273, -7.783], [-1.511, -0.884, -7.79], [0.006, -8.951, -7.748], [-3.082, -3.584, -7.677], [-3.1, -8.975, -7.652], [1.532, -6.287, -7.624], [-3.134, -5.377, -7.185], [-3.057, -10.751, -7.165], [-1.564, -8.063, -7.175], [-4.629, -2.702, -7.173], [-1.533, -2.697, -7.211], [0.021, -10.753, -7.192], [-0.008, -5.391, -7.156], [1.577, -8.058, -7.129], [-1.543, -8.063, -5.268], [-3.104, -5.379, -5.261], [-4.659, -2.683, -5.273], [1.553, -8.079, -5.233], [-0.018, -5.368, -5.258], [-1.538, -2.679, -5.29], [-3.098, -0.004, -5.293], [0.02, -0.012, -5.269], [-3.098, -8.968, -4.685], [1.549, -6.273, -4.692], [0.0, -3.58, -4.68], [0.002, -8.967, -4.678], [-1.56, -6.272, -4.674], [-3.095, -3.586, -4.699], [-4.646, -0.902, -4.675], [-1.541, -0.899, -4.686], [-3.106, -8.966, -2.781], [1.553, -6.276, -2.781], [0.0, -3.586, -2.781], [0.0, -8.966, -2.781], [-1.553, -6.276, -2.781], [-3.106, -3.586, -2.781], [-4.659, -0.897, -2.781], [-1.553, -0.897, -2.781], [-1.553, -8.069, -2.193], [-3.106, -5.38, -2.193], [-4.659, -2.69, -2.193], [1.553, -8.069, -2.193], [0.0, -5.38, -2.193], [-1.553, -2.69, -2.193], [-3.106, 0.0, -2.193], [0.0, 0.0, -2.193], [-1.553, -8.069, -0.294], [-3.106, -5.38, -0.294], [-4.659, -2.69, -0.294], [1.553, -8.069, -0.294], [0.0, -5.38, -0.294], [-1.553, -2.69, -0.294], [-3.106, 0.0, -0.294], [0.0, 0.0, -0.294], [-3.106, -8.966, 0.294], [1.553, -6.276, 0.294], [0.0, -3.586, 0.294], [0.0, -8.966, 0.294], [-1.553, -6.276, 0.294], [-3.106, -3.586, 0.294], [-4.659, -0.897, 0.294], [-1.553, -0.897, 0.294], [-3.106, -8.966, 2.193], [1.553, -6.276, 2.193], [0.0, -3.586, 2.193], [0.0, -8.966, 2.193], [-1.553, -6.276, 2.193], [-3.106, -3.586, 2.193], [-4.659, -0.897, 2.193], [-1.553, -0.897, 2.193], [-1.553, -8.069, 2.781], [-3.106, -5.38, 2.781], [-4.659, -2.69, 2.781], [1.553, -8.069, 2.781], [0.0, -5.38, 2.781], [-1.553, -2.69, 2.781], [-3.106, 0.0, 2.781], [0.0, 0.0, 2.781], [-1.553, -8.072, 4.68], [-3.106, -5.382, 4.679], [-4.66, -2.69, 4.68], [1.552, -8.071, 4.681], [-0.0, -5.381, 4.679], [-1.553, -2.69, 4.678], [-3.106, -0.001, 4.679], [-0.001, -0.001, 4.682], [-3.106, -8.967, 5.275], [1.552, -6.278, 5.273], [-0.002, -3.588, 5.273], [-0.001, -8.969, 5.275], [-1.553, -6.279, 5.271], [-3.105, -3.588, 5.27], [-4.658, -0.897, 5.273], [-1.555, -0.899, 5.275], [-3.104, -3.591, 7.166], [-1.553, -6.283, 7.168], [-4.657, -0.898, 7.171], [-3.107, -8.968, 7.175], [1.551, -6.281, 7.172], [-0.004, -3.591, 7.171], [-0.001, -8.972, 7.175], [-1.556, -0.902, 7.175], [-4.658, -2.694, 7.755], [-3.105, -5.384, 7.758], [3.104, -10.764, 7.762], [1.551, -8.073, 7.769], [-0.002, -5.384, 7.766], [-1.552, -8.073, 7.77], [-1.555, -2.695, 7.772], [0.0, -10.762, 7.777], [-4.654, -2.696, 9.644], [-3.102, -5.384, 9.652], [-0.001, -0.009, 9.657], [1.547, -8.078, 9.671], [-1.552, -8.07, 9.674], [-0.01, -5.39, 9.669], [-1.561, -2.698, 9.679], [-0.002, -10.76, 9.688], [-4.669, -0.912, 10.277], [-3.106, -8.971, 10.289], [-3.122, -3.602, 10.278], [1.565, -6.269, 10.294], [-1.565, -6.282, 10.283], [0.02, -3.586, 10.297], [-0.003, -8.966, 10.301], [-1.539, -0.902, 10.3], [1.057, -4.728, 12.534], [-3.767, -7.153, 12.59], [-0.349, -2.322, 12.59], [-2.402, -9.564, 12.657], [-4.134, -1.214, 12.717], [-1.724, 0.04, 12.704], [-2.735, -3.608, 12.771], [0.023, -8.362, 12.786], [-1.344, -5.982, 12.791], [-0.528, -4.027, 14.894], [-2.3, -1.782, 14.932], [-1.017, -10.343, 15.021], [1.338, -6.165, 14.995], [-2.92, -8.237, 15.096], [-2.286, -5.742, 16.212], [-4.127, -3.62, 16.041], [-0.384, -7.913, 16.265], [0.277, -1.479, 16.104], [1.529, -10.087, 16.179], [-1.597, -3.227, 17.439], [-3.464, -1.103, 17.47], [0.278, -5.366, 17.509], [-2.243, -9.698, 17.578], [2.121, -7.534, 17.591], [-0.925, -0.727, 18.865], [0.352, -9.352, 18.826], [-5.272, -2.871, 18.795], [-1.581, -7.18, 18.874], [-3.404, -5.035, 18.876], [-3.51, -9.083, 20.38], [0.983, -6.851, 20.158], [-4.547, -0.347, 20.053], [-0.832, -4.664, 20.108], [-2.713, -2.529, 20.064]]}}, {"contact_face": "(111)", "contact_strains_percent": [6.5, 6.5], "area_angstrom2": 58.5, "formula": "Al60Au43N56", "electron_barrier_eV": 2.86, "hole_barrier_eV": 2.75, "interface_energy_J_per_m2": 1.64, "rough_electron_barrier_at_the_opposite_face_eV": 2.41, "k_mesh": [4, 4, 1], "largest_force_eV_per_angstrom": 0.1, "relaxation_settled": true, "thickest_mixed_layer_angstrom": 0.0, "contact_atoms": 43, "contact_atoms_over_3.6_angstrom_from_the_semiconductors": 27, "structure_from_the_learned_potential": {"lattice_angstrom": [[-1.553, 8.069, 0.0], [-6.212, -5.38, 0.0], [-0.636, -0.972, 35.321]], "species": ["Au", "Au", "Au", "Au", "Au", "Au", "Au", "Au", "Au", "Au", "Au", "Au", "Au", "Au", "Al", "Al", "Al", "Al", "N", "N", "N", "N", "N", "N", "N", "Al", "Al", "Al", "Al", "Al", "Al", "Al", "N", "N", "N", "N", "N", "N", "N", "Al", "Al", "Al", "Al", "Al", "Al", "Al", "N", "N", "N", "N", "N", "N", "N", "Al", "Al", "Al", "Al", "Al", "Al", "Al", "N", "N", "N", "N", "N", "N", "N", "Al", "Al", "Al", "Al", "Al", "Al", "Al", "N", "N", "N", "N", "N", "N", "N", "Al", "Al", "Al", "Al", "Al", "Al", "Al", "N", "N", "N", "N", "N", "N", "N", "Al", "Al", "Al", "Al", "Al", "Al", "Al", "N", "N", "N", "N", "N", "N", "N", "Al", "Al", "Al", "Al", "Al", "Al", "Al", "N", "N", "N", "N", "N", "N", "N", "Al", "Al", "Al", "Al", "Al", "Al", "Al", "Au", "Au", "Au", "Au", "Au", "Au", "Au", "Au", "Au", "Au", "Au", "Au", "Au", "Au", "Au", "Au", "Au", "Au", "Au", "Au", "Au", "Au", "Au", "Au", "Au", "Au", "Au", "Au", "Au"], "cartesian_positions_angstrom": [[-2.437, 7.657, -13.539], [-6.054, 0.342, -13.605], [-6.417, -2.629, -13.455], [-3.642, -1.49, -13.497], [-5.806, 3.418, -13.508], [-3.142, 1.568, -13.333], [-2.996, 4.53, -13.291], [-1.535, 5.984, -11.325], [-4.868, 0.411, -11.094], [-6.121, -4.562, -11.138], [-1.622, 3.19, -11.093], [-2.303, -0.545, -10.995], [-4.582, -2.351, -10.965], [-4.505, 3.372, -11.014], [-3.053, 1.663, -9.732], [-6.264, 1.963, -9.76], [-6.343, -1.992, -9.049], [-3.093, -1.865, -8.949], [-4.643, -1.025, -7.826], [-3.132, 1.775, -7.817], [-6.245, 1.839, -7.878], [-1.685, -0.986, -7.792], [-4.62, 4.619, -7.773], [-1.392, 4.386, -7.782], [-6.247, -3.49, -7.76], [-0.104, 0.024, -7.318], [-4.674, 2.78, -7.277], [-2.961, 5.316, -7.162], [-6.158, 0.036, -7.194], [-3.142, 0.01, -7.123], [-1.607, 2.655, -7.073], [-4.669, -2.766, -7.03], [-4.662, -2.703, -5.199], [-6.186, 0.021, -5.306], [-3.122, 0.006, -5.264], [-4.668, 2.707, -5.35], [-0.02, 0.001, -5.367], [-1.579, 2.675, -5.226], [-3.062, 5.361, -5.276], [-6.229, -3.613, -4.659], [-1.524, 4.483, -4.66], [-4.664, -0.894, -4.65], [-6.222, 1.817, -4.705], [-1.546, -0.904, -4.691], [-3.141, 1.799, -4.656], [-4.632, 4.48, -4.668], [-6.212, -3.586, -2.781], [-1.553, 4.483, -2.781], [-4.659, -0.897, -2.781], [-6.212, 1.793, -2.781], [-1.553, -0.897, -2.781], [-3.106, 1.793, -2.781], [-4.659, 4.483, -2.781], [-4.659, -2.69, -2.193], [-6.212, 0.0, -2.193], [-3.106, 0.0, -2.193], [-4.659, 2.69, -2.193], [0.0, 0.0, -2.193], [-1.553, 2.69, -2.193], [-3.106, 5.38, -2.193], [-4.659, -2.69, -0.294], [-6.212, 0.0, -0.294], [-3.106, 0.0, -0.294], [-4.659, 2.69, -0.294], [0.0, 0.0, -0.294], [-1.553, 2.69, -0.294], [-3.106, 5.38, -0.294], [-6.212, -3.586, 0.294], [-1.553, 4.483, 0.294], [-4.659, -0.897, 0.294], [-6.212, 1.793, 0.294], [-1.553, -0.897, 0.294], [-3.106, 1.793, 0.294], [-4.659, 4.483, 0.294], [-6.212, -3.586, 2.193], [-1.553, 4.483, 2.193], [-4.659, -0.897, 2.193], [-6.212, 1.793, 2.193], [-1.553, -0.897, 2.193], [-3.106, 1.793, 2.193], [-4.659, 4.483, 2.193], [-4.659, -2.69, 2.781], [-6.212, 0.0, 2.781], [-3.106, 0.0, 2.781], [-4.659, 2.69, 2.781], [0.0, 0.0, 2.781], [-1.553, 2.69, 2.781], [-3.106, 5.38, 2.781], [-4.659, -2.69, 4.688], [-6.212, 0.0, 4.688], [-3.106, 0.0, 4.688], [-4.659, 2.69, 4.688], [0.0, -0.0, 4.687], [-1.553, 2.69, 4.69], [-3.105, 5.38, 4.687], [-6.212, -3.587, 5.263], [-1.553, 4.484, 5.264], [-4.659, -0.896, 5.263], [-6.212, 1.794, 5.264], [-1.552, -0.897, 5.263], [-3.107, 1.793, 5.264], [-4.658, 4.483, 5.263], [-4.656, 4.484, 7.176], [-1.551, -0.896, 7.176], [-6.211, -3.587, 7.177], [-4.659, -0.895, 7.177], [-3.108, 1.794, 7.18], [-1.552, 4.486, 7.181], [-6.211, 1.795, 7.179], [-1.553, 2.69, 7.735], [-4.656, -2.689, 7.737], [-3.104, -0.001, 7.739], [-6.211, 0.004, 7.742], [-3.108, 5.383, 7.744], [-4.661, 2.694, 7.743], [-0.0, -0.0, 7.743], [-4.657, -2.686, 9.659], [-1.556, 2.688, 9.663], [-3.104, -0.003, 9.665], [-3.108, 5.385, 9.674], [-6.214, 0.002, 9.675], [-4.664, 2.693, 9.675], [-0.001, 0.003, 9.672], [-3.109, 1.79, 10.235], [-6.213, -3.58, 10.238], [-1.557, 4.482, 10.24], [-4.658, -0.896, 10.242], [-6.222, 1.801, 10.274], [-4.671, 4.495, 10.282], [-1.561, -0.89, 10.28], [-2.558, -2.252, 12.666], [-5.459, 3.482, 12.672], [-1.208, 0.114, 12.707], [-6.04, -2.918, 12.73], [-6.827, 1.127, 12.742], [-1.957, 4.144, 12.763], [-3.32, 1.799, 12.788], [-4.691, -0.576, 12.798], [-4.328, -2.495, 15.162], [-3.545, 3.618, 15.145], [-2.902, 6.655, 15.167], [-6.657, -0.568, 15.169], [-1.084, 1.749, 15.209], [-6.384, 2.535, 15.221], [-3.822, 0.519, 15.297], [-0.383, 0.064, 17.424], [-5.246, 3.882, 17.415], [-6.106, -2.218, 17.425], [-2.315, 4.986, 17.367], [-3.132, -1.181, 17.438], [-5.677, 0.834, 17.439], [-2.813, 2.004, 17.446], [-5.442, -3.89, 19.592], [-4.082, 5.185, 19.63], [-4.885, -0.803, 19.602], [-1.284, 6.432, 19.592], [-2.112, 0.366, 19.655], [-4.581, 2.196, 19.685], [-1.741, 3.364, 19.654]]}, "structure_relaxed_in_r2scan": {"lattice_angstrom": [[-1.553, 8.069, 0.0], [-6.212, -5.38, 0.0], [-0.554, -1.052, 35.036]], "species": ["Au", "Au", "Au", "Au", "Au", "Au", "Au", "Au", "Au", "Au", "Au", "Au", "Au", "Au", "Al", "Al", "Al", "Al", "N", "N", "N", "N", "N", "N", "N", "Al", "Al", "Al", "Al", "Al", "Al", "Al", "N", "N", "N", "N", "N", "N", "N", "Al", "Al", "Al", "Al", "Al", "Al", "Al", "N", "N", "N", "N", "N", "N", "N", "Al", "Al", "Al", "Al", "Al", "Al", "Al", "N", "N", "N", "N", "N", "N", "N", "Al", "Al", "Al", "Al", "Al", "Al", "Al", "N", "N", "N", "N", "N", "N", "N", "Al", "Al", "Al", "Al", "Al", "Al", "Al", "N", "N", "N", "N", "N", "N", "N", "Al", "Al", "Al", "Al", "Al", "Al", "Al", "N", "N", "N", "N", "N", "N", "N", "Al", "Al", "Al", "Al", "Al", "Al", "Al", "N", "N", "N", "N", "N", "N", "N", "Al", "Al", "Al", "Al", "Al", "Al", "Al", "Au", "Au", "Au", "Au", "Au", "Au", "Au", "Au", "Au", "Au", "Au", "Au", "Au", "Au", "Au", "Au", "Au", "Au", "Au", "Au", "Au", "Au", "Au", "Au", "Au", "Au", "Au", "Au", "Au"], "cartesian_positions_angstrom": [[-2.659, 7.794, -13.444], [-5.876, 0.652, -13.52], [-6.621, -2.515, -13.378], [-3.883, -1.482, -13.442], [-6.18, 3.526, -13.273], [-3.173, 1.672, -13.265], [-3.297, 4.625, -13.131], [-1.856, 6.227, -11.313], [-5.566, -0.25, -10.86], [-6.655, -4.43, -10.737], [-1.712, 3.476, -11.001], [-2.788, -0.498, -11.04], [-4.439, -2.838, -10.877], [-4.498, 2.904, -11.111], [-2.91, 1.635, -9.713], [-6.351, 1.987, -9.81], [-6.296, -2.035, -9.067], [-3.088, -1.862, -8.944], [-4.609, -1.031, -7.775], [-3.103, 1.764, -7.805], [-6.24, 1.842, -7.896], [-1.666, -0.995, -7.76], [-4.601, 4.618, -7.737], [-1.385, 4.376, -7.738], [-6.224, -3.484, -7.7], [-0.09, 0.02, -7.33], [-4.66, 2.77, -7.325], [-2.944, 5.31, -7.159], [-6.143, 0.034, -7.225], [-3.122, 0.003, -7.116], [-1.592, 2.657, -7.062], [-4.643, -2.766, -7.012], [-4.651, -2.704, -5.172], [-6.174, 0.022, -5.302], [-3.109, 0.006, -5.245], [-4.659, 2.702, -5.353], [-0.01, -0.002, -5.352], [-1.572, 2.674, -5.202], [-3.053, 5.36, -5.254], [-6.221, -3.616, -4.672], [-1.512, 4.485, -4.675], [-4.655, -0.893, -4.664], [-6.212, 1.816, -4.722], [-1.536, -0.906, -4.703], [-3.137, 1.799, -4.667], [-4.621, 4.473, -4.682], [-6.212, -3.586, -2.781], [-1.553, 4.483, -2.781], [-4.659, -0.897, -2.781], [-6.212, 1.793, -2.781], [-1.553, -0.897, -2.781], [-3.106, 1.793, -2.781], [-4.659, 4.483, -2.781], [-4.659, -2.69, -2.193], [-6.212, 0.0, -2.193], [-3.106, 0.0, -2.193], [-4.659, 2.69, -2.193], [0.0, 0.0, -2.193], [-1.553, 2.69, -2.193], [-3.106, 5.38, -2.193], [-4.659, -2.69, -0.294], [-6.212, 0.0, -0.294], [-3.106, 0.0, -0.294], [-4.659, 2.69, -0.294], [0.0, 0.0, -0.294], [-1.553, 2.69, -0.294], [-3.106, 5.38, -0.294], [-6.212, -3.586, 0.294], [-1.553, 4.483, 0.294], [-4.659, -0.897, 0.294], [-6.212, 1.793, 0.294], [-1.553, -0.897, 0.294], [-3.106, 1.793, 0.294], [-4.659, 4.483, 0.294], [-6.212, -3.586, 2.193], [-1.553, 4.483, 2.193], [-4.659, -0.897, 2.193], [-6.212, 1.793, 2.193], [-1.553, -0.897, 2.193], [-3.106, 1.793, 2.193], [-4.659, 4.483, 2.193], [-4.659, -2.69, 2.781], [-6.212, 0.0, 2.781], [-3.106, 0.0, 2.781], [-4.659, 2.69, 2.781], [0.0, 0.0, 2.781], [-1.553, 2.69, 2.781], [-3.106, 5.38, 2.781], [-4.656, -2.691, 4.679], [-6.21, -0.001, 4.679], [-3.103, -0.001, 4.679], [-4.656, 2.688, 4.68], [0.003, -0.001, 4.678], [-1.55, 2.689, 4.679], [-3.102, 5.378, 4.679], [-6.209, -3.589, 5.274], [-1.549, 4.481, 5.275], [-4.656, -0.898, 5.272], [-6.209, 1.792, 5.274], [-1.548, -0.898, 5.272], [-3.102, 1.792, 5.273], [-4.655, 4.482, 5.273], [-4.653, 4.482, 7.17], [-1.545, -0.9, 7.168], [-6.207, -3.591, 7.171], [-4.654, -0.898, 7.169], [-3.098, 1.791, 7.171], [-1.546, 4.479, 7.174], [-6.207, 1.79, 7.172], [-1.545, 2.686, 7.77], [-4.654, -2.692, 7.763], [-3.097, -0.005, 7.76], [-6.205, -0.002, 7.769], [-3.099, 5.377, 7.766], [-4.654, 2.688, 7.763], [0.005, -0.004, 7.772], [-4.656, -2.688, 9.657], [-1.543, 2.681, 9.676], [-3.093, -0.008, 9.654], [-3.091, 5.374, 9.666], [-6.202, -0.007, 9.672], [-4.647, 2.683, 9.66], [0.008, -0.003, 9.673], [-3.098, 1.778, 10.265], [-6.198, -3.593, 10.295], [-1.544, 4.478, 10.281], [-4.64, -0.9, 10.273], [-6.205, 1.797, 10.303], [-4.663, 4.487, 10.298], [-1.554, -0.901, 10.313], [-2.605, -2.202, 12.583], [-5.526, 3.533, 12.61], [-1.273, 0.153, 12.7], [-6.112, -2.89, 12.755], [-6.864, 1.174, 12.709], [-2.008, 4.202, 12.784], [-3.383, 1.845, 12.764], [-4.723, -0.534, 12.77], [-4.302, -2.461, 15.07], [-3.706, 3.6, 15.07], [-2.808, 6.568, 15.048], [-6.547, -0.537, 15.087], [-1.297, 1.879, 15.177], [-6.452, 2.549, 15.153], [-3.807, 0.512, 15.31], [-0.479, 0.122, 17.255], [-5.362, 3.895, 17.321], [-6.139, -2.218, 17.297], [-2.277, 4.917, 17.224], [-3.0, -1.292, 17.285], [-5.727, 0.884, 17.357], [-2.983, 2.127, 17.454], [-5.547, -3.901, 19.441], [-4.086, 5.094, 19.506], [-4.77, -0.847, 19.355], [-1.395, 6.465, 19.441], [-2.145, 0.422, 19.462], [-4.797, 2.191, 19.652], [-1.707, 3.496, 19.611]]}}, {"contact_face": "(111)", "contact_strains_percent": [6.5, 6.5], "area_angstrom2": 25.1, "formula": "Al26Au16N24", "electron_barrier_eV": 3.21, "hole_barrier_eV": 2.4, "interface_energy_J_per_m2": 1.76, "rough_electron_barrier_at_the_opposite_face_eV": 2.68, "k_mesh": [6, 6, 1], "largest_force_eV_per_angstrom": 0.083, "relaxation_settled": true, "thickest_mixed_layer_angstrom": 0.0, "contact_atoms": 16, "contact_atoms_over_3.6_angstrom_from_the_semiconductors": 9, "structure_from_the_learned_potential": {"lattice_angstrom": [[0.0, 5.38, 0.0], [-4.659, -2.69, 0.0], [-0.005, 1.802, 33.187]], "species": ["Au", "Au", "Au", "Au", "Au", "Au", "Au", "Al", "Al", "N", "N", "N", "Al", "Al", "Al", "N", "N", "N", "Al", "Al", "Al", "N", "N", "N", "Al", "Al", "Al", "N", "N", "N", "Al", "Al", "Al", "N", "N", "N", "Al", "Al", "Al", "N", "N", "N", "Al", "Al", "Al", "N", "N", "N", "Al", "Al", "Al", "N", "N", "N", "Al", "Al", "Al", "Au", "Au", "Au", "Au", "Au", "Au", "Au", "Au", "Au"], "cartesian_positions_angstrom": [[-3.154, -0.027, -13.914], [-1.516, 2.674, -13.906], [-4.654, -2.652, -13.902], [-1.709, 0.807, -11.68], [-2.956, 3.514, -11.644], [-4.647, 1.051, -11.641], [-0.046, 1.754, -9.741], [-3.085, 1.808, -9.731], [-1.523, -0.881, -9.731], [-3.106, 1.792, -7.839], [-1.553, -0.9, -7.839], [0.002, 1.791, -7.588], [-3.098, 0.002, -7.168], [-1.558, 2.691, -7.166], [-4.659, 2.68, -7.166], [-3.087, 0.01, -5.283], [-0.0, -0.023, -5.282], [-1.572, 2.7, -5.282], [-0.0, 1.792, -4.693], [-1.554, 4.482, -4.659], [-3.106, 1.792, -4.659], [0.0, 1.793, -2.781], [-1.553, 4.483, -2.781], [-3.106, 1.793, -2.781], [-3.106, 0.0, -2.193], [0.0, 0.0, -2.193], [-1.553, 2.69, -2.193], [-3.106, 0.0, -0.294], [0.0, 0.0, -0.294], [-1.553, 2.69, -0.294], [0.0, 1.793, 0.294], [-1.553, 4.483, 0.294], [-3.106, 1.793, 0.294], [0.0, 1.793, 2.193], [-1.553, 4.483, 2.193], [-3.106, 1.793, 2.193], [-3.106, 0.0, 2.781], [0.0, 0.0, 2.781], [-1.553, 2.69, 2.781], [-3.105, -0.0, 4.685], [0.0, 0.001, 4.685], [-1.554, 2.69, 4.685], [-0.0, 1.794, 5.266], [-1.552, 4.483, 5.266], [-3.107, 1.793, 5.266], [-3.105, 1.795, 7.177], [-1.552, -0.895, 7.177], [0.0, 1.795, 7.177], [-4.658, 2.692, 7.747], [-1.552, 2.692, 7.747], [-3.106, 0.002, 7.747], [-3.107, 0.001, 9.674], [-1.553, 2.69, 9.674], [-0.001, 0.0, 9.674], [-3.108, 1.793, 10.286], [-0.002, 1.793, 10.286], [-1.555, -0.896, 10.286], [-0.012, 3.593, 12.538], [-3.119, -1.784, 12.533], [-1.566, 0.903, 12.533], [-1.571, 2.695, 14.826], [-3.111, 0.006, 14.829], [-4.669, -2.675, 14.828], [-3.114, -1.785, 17.066], [-4.673, 0.9, 17.044], [-1.561, 0.906, 17.066]]}, "structure_relaxed_in_r2scan": {"lattice_angstrom": [[0.0, 5.38, 0.0], [-4.659, -2.69, 0.0], [-0.009, 1.794, 33.068]], "species": ["Au", "Au", "Au", "Au", "Au", "Au", "Au", "Al", "Al", "N", "N", "N", "Al", "Al", "Al", "N", "N", "N", "Al", "Al", "Al", "N", "N", "N", "Al", "Al", "Al", "N", "N", "N", "Al", "Al", "Al", "N", "N", "N", "Al", "Al", "Al", "N", "N", "N", "Al", "Al", "Al", "N", "N", "N", "Al", "Al", "Al", "N", "N", "N", "Al", "Al", "Al", "Au", "Au", "Au", "Au", "Au", "Au", "Au", "Au", "Au"], "cartesian_positions_angstrom": [[-3.179, -0.018, -13.888], [-1.501, 2.702, -13.895], [-4.645, -2.662, -13.847], [-1.728, 0.835, -11.703], [-2.938, 3.54, -11.649], [-4.648, 1.038, -11.566], [-0.07, 1.655, -9.741], [-3.067, 1.87, -9.707], [-1.53, -0.829, -9.707], [-3.105, 1.793, -7.816], [-1.554, -0.898, -7.815], [0.002, 1.793, -7.568], [-3.101, 0.003, -7.175], [-1.556, 2.692, -7.173], [-4.658, 2.684, -7.17], [-3.088, 0.01, -5.272], [0.0, -0.022, -5.269], [-1.572, 2.7, -5.27], [-0.0, 1.793, -4.707], [-1.553, 4.483, -4.669], [-3.106, 1.792, -4.669], [0.0, 1.793, -2.781], [-1.553, 4.483, -2.781], [-3.106, 1.793, -2.781], [-3.106, 0.0, -2.193], [0.0, 0.0, -2.193], [-1.553, 2.69, -2.193], [-3.106, 0.0, -0.294], [0.0, 0.0, -0.294], [-1.553, 2.69, -0.294], [0.0, 1.793, 0.294], [-1.553, 4.483, 0.294], [-3.106, 1.793, 0.294], [0.0, 1.793, 2.193], [-1.553, 4.483, 2.193], [-3.106, 1.793, 2.193], [-3.106, 0.0, 2.781], [0.0, 0.0, 2.781], [-1.553, 2.69, 2.781], [-3.105, -0.0, 4.677], [0.001, -0.0, 4.678], [-1.552, 2.689, 4.678], [0.001, 1.793, 5.274], [-1.552, 4.482, 5.273], [-3.105, 1.792, 5.274], [-3.104, 1.792, 7.17], [-1.552, -0.897, 7.17], [0.002, 1.793, 7.17], [-4.658, 2.689, 7.765], [-1.552, 2.689, 7.766], [-3.104, -0.001, 7.769], [-3.103, -0.001, 9.67], [-1.555, 2.689, 9.664], [-0.0, 0.001, 9.662], [-3.109, 1.793, 10.308], [-0.001, 1.795, 10.308], [-1.548, -0.9, 10.308], [-0.042, 3.615, 12.53], [-3.16, -1.785, 12.522], [-1.566, 0.931, 12.525], [-1.574, 2.716, 14.804], [-3.113, 0.018, 14.795], [-4.678, -2.697, 14.826], [-3.129, -1.772, 17.009], [-4.683, 0.88, 16.989], [-1.571, 0.936, 17.007]]}}, {"contact_face": "(111)", "contact_strains_percent": [-6.1, -6.1], "area_angstrom2": 58.5, "formula": "Al60Au54N56", "electron_barrier_eV": 2.45, "hole_barrier_eV": 3.15, "interface_energy_J_per_m2": 1.11, "rough_electron_barrier_at_the_opposite_face_eV": 2.38, "k_mesh": [4, 4, 1], "largest_force_eV_per_angstrom": 0.076, "relaxation_settled": true, "thickest_mixed_layer_angstrom": 0.0, "contact_atoms": 54, "contact_atoms_over_3.6_angstrom_from_the_semiconductors": 36, "structure_from_the_learned_potential": {"lattice_angstrom": [[-1.553, 8.069, 0.0], [-6.212, -5.38, 0.0], [-0.389, -3.575, 37.792]], "species": ["Au", "Au", "Au", "Au", "Au", "Au", "Au", "Au", "Au", "Au", "Au", "Au", "Au", "Au", "Au", "Au", "Au", "Au", "Al", "Al", "Al", "Al", "N", "N", "N", "N", "N", "N", "N", "Al", "Al", "Al", "Al", "Al", "Al", "Al", "N", "N", "N", "N", "N", "N", "N", "Al", "Al", "Al", "Al", "Al", "Al", "Al", "N", "N", "N", "N", "N", "N", "N", "Al", "Al", "Al", "Al", "Al", "Al", "Al", "N", "N", "N", "N", "N", "N", "N", "Al", "Al", "Al", "Al", "Al", "Al", "Al", "N", "N", "N", "N", "N", "N", "N", "Al", "Al", "Al", "Al", "Al", "Al", "Al", "N", "N", "N", "N", "N", "N", "N", "Al", "Al", "Al", "Al", "Al", "Al", "Al", "N", "N", "N", "N", "N", "N", "N", "Al", "Al", "Al", "Al", "Al", "Al", "Al", "N", "N", "N", "N", "N", "N", "N", "Al", "Al", "Al", "Al", "Al", "Al", "Al", "Au", "Au", "Au", "Au", "Au", "Au", "Au", "Au", "Au", "Au", "Au", "Au", "Au", "Au", "Au", "Au", "Au", "Au", "Au", "Au", "Au", "Au", "Au", "Au", "Au", "Au", "Au", "Au", "Au", "Au", "Au", "Au", "Au", "Au", "Au", "Au"], "cartesian_positions_angstrom": [[-3.04, 2.164, -14.908], [-0.441, 1.231, -14.877], [-5.638, 3.04, -14.673], [-4.64, -2.327, -13.992], [-3.562, 4.947, -14.03], [-0.994, 4.034, -14.08], [-2.518, -0.389, -13.552], [-5.111, 0.439, -13.458], [-1.457, 6.823, -13.353], [-1.501, 1.876, -12.338], [-4.074, 2.812, -12.26], [-3.297, -1.96, -11.352], [-4.954, -4.267, -11.448], [-6.063, -1.59, -11.274], [-2.352, 4.842, -10.979], [-6.022, 1.159, -10.798], [-1.117, -0.396, -10.77], [-3.105, 1.84, -9.922], [-4.495, 4.169, -9.767], [-4.458, -0.478, -9.67], [-0.42, 1.811, -9.712], [-1.557, 6.25, -8.873], [-4.682, 4.414, -7.88], [-4.592, -0.868, -7.824], [-6.26, -3.537, -7.855], [-1.435, -0.983, -7.739], [-6.343, 1.726, -7.742], [-1.545, 4.621, -7.738], [-3.1, 1.784, -7.699], [-4.658, -2.687, -7.266], [-4.73, 2.606, -7.231], [-2.994, -0.026, -7.199], [-1.587, 2.793, -7.211], [-3.17, 5.324, -7.093], [-6.224, -5.308, -7.093], [-6.145, -0.027, -7.076], [-4.659, -2.692, -5.351], [-6.185, -0.014, -5.226], [-3.087, -0.014, -5.299], [-4.678, 2.682, -5.318], [-0.002, 0.032, -5.235], [-1.551, 2.711, -5.308], [-3.137, 5.358, -5.237], [-6.218, -3.557, -4.669], [-1.554, 4.483, -4.662], [-4.631, -0.908, -4.667], [-6.211, 1.795, -4.664], [-1.552, -0.9, -4.662], [-3.107, 1.794, -4.702], [-4.685, 4.461, -4.668], [-6.212, -3.586, -2.781], [-1.553, 4.483, -2.781], [-4.659, -0.897, -2.781], [-6.212, 1.793, -2.781], [-1.553, -0.897, -2.781], [-3.106, 1.793, -2.781], [-4.659, 4.483, -2.781], [-4.659, -2.69, -2.193], [-6.212, 0.0, -2.193], [-3.106, 0.0, -2.193], [-4.659, 2.69, -2.193], [0.0, 0.0, -2.193], [-1.553, 2.69, -2.193], [-3.106, 5.38, -2.193], [-4.659, -2.69, -0.294], [-6.212, 0.0, -0.294], [-3.106, 0.0, -0.294], [-4.659, 2.69, -0.294], [0.0, 0.0, -0.294], [-1.553, 2.69, -0.294], [-3.106, 5.38, -0.294], [-6.212, -3.586, 0.294], [-1.553, 4.483, 0.294], [-4.659, -0.897, 0.294], [-6.212, 1.793, 0.294], [-1.553, -0.897, 0.294], [-3.106, 1.793, 0.294], [-4.659, 4.483, 0.294], [-6.212, -3.586, 2.193], [-1.553, 4.483, 2.193], [-4.659, -0.897, 2.193], [-6.212, 1.793, 2.193], [-1.553, -0.897, 2.193], [-3.106, 1.793, 2.193], [-4.659, 4.483, 2.193], [-4.659, -2.69, 2.781], [-6.212, 0.0, 2.781], [-3.106, 0.0, 2.781], [-4.659, 2.69, 2.781], [0.0, 0.0, 2.781], [-1.553, 2.69, 2.781], [-3.106, 5.38, 2.781], [-4.659, -2.691, 4.69], [-6.211, 0.0, 4.689], [-3.106, 0.001, 4.692], [-4.659, 2.69, 4.689], [0.001, -0.0, 4.688], [-1.554, 2.689, 4.689], [-3.106, 5.381, 4.69], [-6.212, -3.587, 5.262], [-1.553, 4.483, 5.259], [-4.659, -0.898, 5.262], [-6.212, 1.794, 5.263], [-1.552, -0.895, 5.263], [-3.107, 1.794, 5.263], [-4.659, 4.483, 5.262], [-6.214, 1.796, 7.179], [-6.21, -3.587, 7.177], [-3.107, 1.795, 7.182], [-1.552, 4.484, 7.172], [-1.551, -0.894, 7.182], [-4.658, -0.896, 7.179], [-4.659, 4.481, 7.178], [-1.549, 2.692, 7.735], [-6.214, 0.002, 7.734], [-4.663, 2.69, 7.741], [-3.104, 5.378, 7.731], [-3.106, 0.001, 7.736], [-7.763, 2.694, 7.747], [-4.658, -2.69, 7.736], [-1.552, 2.69, 9.663], [-4.668, 2.685, 9.678], [-1.55, 8.078, 9.685], [-6.215, 0.001, 9.657], [-3.106, 0.003, 9.67], [-3.106, 5.381, 9.655], [-4.659, -2.692, 9.665], [-4.652, 4.48, 10.261], [-1.554, -0.898, 10.242], [-4.664, -0.892, 10.241], [-3.105, 1.798, 10.233], [-1.555, 4.485, 10.271], [-6.213, -3.573, 10.285], [-6.224, 1.783, 10.282], [-2.651, 1.615, 12.818], [-5.244, 2.497, 12.778], [-7.81, 3.444, 12.803], [-7.283, 0.727, 12.648], [-6.758, -1.98, 12.606], [-3.142, 4.273, 12.611], [-3.632, 7.006, 12.785], [-4.686, -0.193, 12.766], [-5.702, 5.181, 12.654], [-3.622, 2.713, 16.216], [-1.035, 1.822, 16.221], [-1.578, 4.421, 15.163], [-5.678, 0.95, 15.418], [-6.21, 3.604, 16.268], [-2.047, 7.239, 15.409], [-3.094, 0.047, 15.436], [-4.171, 5.298, 15.186], [-5.211, -1.884, 15.189], [-6.864, 1.616, 18.236], [-2.755, 5.106, 17.717], [-6.377, -1.164, 17.731], [-4.794, 3.432, 19.029], [-2.195, 2.564, 19.002], [-5.824, -3.716, 19.031], [-4.272, 0.727, 18.232], [-1.682, -0.164, 18.208], [-3.79, -2.064, 17.729], [-7.506, -0.384, 20.321], [-3.336, 3.335, 21.653], [-6.96, -2.898, 21.721], [-5.43, 1.454, 21.059], [-2.823, 0.6, 20.968], [-8.004, 2.384, 20.991], [-4.928, -1.276, 20.32], [-3.887, 5.895, 20.274], [-5.934, 4.238, 21.669]]}, "structure_relaxed_in_r2scan": {"lattice_angstrom": [[-1.553, 8.069, 0.0], [-6.212, -5.38, 0.0], [-0.441, -3.495, 37.895]], "species": ["Au", "Au", "Au", "Au", "Au", "Au", "Au", "Au", "Au", "Au", "Au", "Au", "Au", "Au", "Au", "Au", "Au", "Au", "Al", "Al", "Al", "Al", "N", "N", "N", "N", "N", "N", "N", "Al", "Al", "Al", "Al", "Al", "Al", "Al", "N", "N", "N", "N", "N", "N", "N", "Al", "Al", "Al", "Al", "Al", "Al", "Al", "N", "N", "N", "N", "N", "N", "N", "Al", "Al", "Al", "Al", "Al", "Al", "Al", "N", "N", "N", "N", "N", "N", "N", "Al", "Al", "Al", "Al", "Al", "Al", "Al", "N", "N", "N", "N", "N", "N", "N", "Al", "Al", "Al", "Al", "Al", "Al", "Al", "N", "N", "N", "N", "N", "N", "N", "Al", "Al", "Al", "Al", "Al", "Al", "Al", "N", "N", "N", "N", "N", "N", "N", "Al", "Al", "Al", "Al", "Al", "Al", "Al", "N", "N", "N", "N", "N", "N", "N", "Al", "Al", "Al", "Al", "Al", "Al", "Al", "Au", "Au", "Au", "Au", "Au", "Au", "Au", "Au", "Au", "Au", "Au", "Au", "Au", "Au", "Au", "Au", "Au", "Au", "Au", "Au", "Au", "Au", "Au", "Au", "Au", "Au", "Au", "Au", "Au", "Au", "Au", "Au", "Au", "Au", "Au", "Au"], "cartesian_positions_angstrom": [[-3.024, 2.137, -14.914], [-0.431, 1.213, -14.832], [-5.626, 3.015, -14.772], [-4.588, -2.372, -13.917], [-3.521, 4.904, -14.044], [-0.939, 3.99, -14.047], [-2.48, -0.44, -13.549], [-5.065, 0.411, -13.552], [-1.418, 6.76, -13.457], [-1.578, 1.879, -12.3], [-4.172, 2.801, -12.305], [-3.248, -1.948, -11.266], [-4.915, -4.27, -11.238], [-6.024, -1.655, -11.233], [-2.321, 4.804, -10.983], [-5.989, 1.095, -10.85], [-1.006, -0.434, -10.876], [-3.097, 1.837, -9.93], [-4.456, 4.146, -9.737], [-4.443, -0.466, -9.65], [-0.495, 1.777, -9.679], [-1.54, 6.27, -8.897], [-4.675, 4.414, -7.865], [-4.591, -0.863, -7.814], [-6.275, -3.538, -7.837], [-1.435, -0.976, -7.712], [-6.344, 1.731, -7.711], [-1.543, 4.628, -7.726], [-3.105, 1.79, -7.66], [-4.661, -2.689, -7.288], [-4.731, 2.606, -7.228], [-2.99, -0.018, -7.198], [-1.596, 2.799, -7.21], [-3.164, 5.334, -7.098], [-6.226, -5.309, -7.088], [-6.149, -0.022, -7.079], [-4.66, -2.69, -5.348], [-6.185, -0.013, -5.216], [-3.088, -0.011, -5.285], [-4.681, 2.684, -5.3], [-0.004, 0.035, -5.22], [-1.552, 2.715, -5.292], [-3.136, 5.36, -5.227], [-6.217, -3.552, -4.677], [-1.555, 4.485, -4.671], [-4.63, -0.909, -4.677], [-6.213, 1.797, -4.674], [-1.553, -0.899, -4.672], [-3.108, 1.796, -4.713], [-4.687, 4.463, -4.678], [-6.212, -3.586, -2.781], [-1.553, 4.483, -2.781], [-4.659, -0.897, -2.781], [-6.212, 1.793, -2.781], [-1.553, -0.897, -2.781], [-3.106, 1.793, -2.781], [-4.659, 4.483, -2.781], [-4.659, -2.69, -2.193], [-6.212, 0.0, -2.193], [-3.106, 0.0, -2.193], [-4.659, 2.69, -2.193], [0.0, 0.0, -2.193], [-1.553, 2.69, -2.193], [-3.106, 5.38, -2.193], [-4.659, -2.69, -0.294], [-6.212, 0.0, -0.294], [-3.106, 0.0, -0.294], [-4.659, 2.69, -0.294], [0.0, 0.0, -0.294], [-1.553, 2.69, -0.294], [-3.106, 5.38, -0.294], [-6.212, -3.586, 0.294], [-1.553, 4.483, 0.294], [-4.659, -0.897, 0.294], [-6.212, 1.793, 0.294], [-1.553, -0.897, 0.294], [-3.106, 1.793, 0.294], [-4.659, 4.483, 0.294], [-6.212, -3.586, 2.193], [-1.553, 4.483, 2.193], [-4.659, -0.897, 2.193], [-6.212, 1.793, 2.193], [-1.553, -0.897, 2.193], [-3.106, 1.793, 2.193], [-4.659, 4.483, 2.193], [-4.659, -2.69, 2.781], [-6.212, 0.0, 2.781], [-3.106, 0.0, 2.781], [-4.659, 2.69, 2.781], [0.0, 0.0, 2.781], [-1.553, 2.69, 2.781], [-3.106, 5.38, 2.781], [-4.658, -2.691, 4.681], [-6.21, 0.001, 4.683], [-3.103, 0.001, 4.683], [-4.658, 2.689, 4.68], [0.002, 0.0, 4.681], [-1.552, 2.688, 4.68], [-3.106, 5.38, 4.682], [-6.211, -3.587, 5.27], [-1.552, 4.481, 5.263], [-4.656, -0.899, 5.266], [-6.211, 1.796, 5.27], [-1.549, -0.896, 5.27], [-3.106, 1.795, 5.271], [-4.659, 4.48, 5.269], [-6.212, 1.798, 7.174], [-6.21, -3.587, 7.172], [-3.107, 1.797, 7.175], [-1.551, 4.479, 7.159], [-1.545, -0.895, 7.174], [-4.652, -0.901, 7.166], [-4.659, 4.476, 7.171], [-1.549, 2.692, 7.758], [-6.212, -0.002, 7.738], [-4.661, 2.688, 7.772], [-3.103, 5.373, 7.746], [-3.102, 0.001, 7.748], [-7.761, 2.696, 7.771], [-4.655, -2.694, 7.757], [-1.552, 2.691, 9.664], [-4.666, 2.68, 9.695], [-1.551, 8.083, 9.69], [-6.207, -0.009, 9.624], [-3.098, 0.006, 9.651], [-3.104, 5.372, 9.639], [-4.652, -2.693, 9.665], [-4.643, 4.483, 10.298], [-1.555, -0.912, 10.254], [-4.659, -0.889, 10.241], [-3.097, 1.792, 10.26], [-1.548, 4.495, 10.296], [-6.208, -3.564, 10.312], [-6.229, 1.76, 10.298], [-2.674, 1.517, 12.8], [-5.271, 2.384, 12.812], [-7.835, 3.345, 12.838], [-7.315, 0.626, 12.54], [-6.789, -2.078, 12.625], [-3.182, 4.17, 12.646], [-3.657, 6.902, 12.719], [-4.706, -0.3, 12.705], [-5.733, 5.066, 12.692], [-3.596, 2.756, 16.335], [-1.012, 1.862, 16.336], [-1.56, 4.463, 15.194], [-5.65, 1.004, 15.426], [-6.186, 3.647, 16.354], [-2.019, 7.291, 15.408], [-3.06, 0.112, 15.429], [-4.143, 5.363, 15.237], [-5.19, -1.821, 15.229], [-6.875, 1.593, 18.263], [-2.759, 5.104, 17.826], [-6.388, -1.17, 17.825], [-4.795, 3.416, 19.09], [-2.2, 2.542, 19.058], [-5.83, -3.749, 19.091], [-4.285, 0.701, 18.258], [-1.694, -0.191, 18.252], [-3.8, -2.076, 17.813], [-7.504, -0.328, 20.432], [-3.313, 3.391, 21.708], [-6.946, -2.876, 21.721], [-5.42, 1.523, 21.162], [-2.818, 0.648, 21.085], [-7.998, 2.426, 21.138], [-4.924, -1.23, 20.383], [-3.887, 5.947, 20.37], [-5.904, 4.287, 21.701]]}}], "notes_on_the_results": {"known_limit": "This design's search didn't favour stoichiometric faces.", "notes": ["the chemical potentials given are in the middle of the range that the two crystals allow; the search could add or remove atoms at those, as if from a reservoir, and the interface energy includes what that gained; had the two crystals been their only source, with pure elements left over, the same cells would give about 2.5 J/m², or less if those elements reacted in turn"]}, "run_times": ["structure search with the learned potential PET-MAD, 4 runs (66 to 179 atoms): 306 to 1,063 s each on 16 vCPUs (AMD EPYC).", "r²SCAN relaxation in our DFT code, 4 runs (66 to 179 atoms): 72 to 289 s each on 16 vCPUs (AMD EPYC).", "r²SCAN single point in our DFT code (179 atoms): 1,074 s on 16 vCPUs (Intel Xeon).", "r²SCAN single point in our DFT code, 3 runs (66 to 170 atoms): 42 to 455 s each on 16 vCPUs (AMD EPYC, Intel Xeon)."]}